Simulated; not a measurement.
{"formula": "C12H12Br2CdN2O2", "space_group": "P-1", "property": "band gap under pressure", "method": {"name": "r²SCAN+rVV10, from cells of slightly less and more volume with the shape and atoms relaxed, at 0 K", "program": "dft", "known_error": "In our tests of r²SCAN on nine mostly stiff crystals without moments, the gap's dE/d ln V was on average 1.0 eV from the measured one and its dE/dP 7 meV per GPa, though a soft crystal's error per GPa can be many times that."}, "notes": ["Its molecules, chains or layers are only weakly bound to one another, so the modulus, and any slope per GPa, is rough.", "The remaining notes are on the crystal's structure and ground state.", "The gap in r²SCAN+rVV10 is typically 20 to 30% too narrow, by our tests."], "values": {"gap_slope_with_pressure_meV_per_GPa": -178, "gap_slope_with_log_volume_eV": 3.49, "least_direct_gap_slope_with_log_volume_eV": 2.96, "hydrostatic_bulk_modulus_GPa": 19.6}, "structure": {"cell": {"a": 4.011, "b": 7.966, "c": 9.972, "alpha": 83.56, "beta": 83.28, "gamma": 84.32}, "sites": [["N", "2i", 0.0224, 0.2136, 0.7972], ["H", "2i", 0.0359, 0.6003, 0.0653], ["H", "2i", 0.0717, 0.909, 0.6873], ["H", "2i", 0.1689, 0.4154, 0.332], ["H", "2i", 0.1951, 0.5907, 0.7535], ["H", "2i", 0.3896, 0.6125, 0.1505], ["H", "2i", 0.3374, 0.7063, 0.5263], ["Cd", "1a", 0, 0, 0], ["C", "2i", 0.0242, 0.508, 0.7216], ["C", "2i", 0.1151, 0.6182, 0.1634], ["C", "2i", 0.1921, 0.2382, 0.6802], ["C", "2i", 0.264, 0.9472, 0.6072], ["C", "2i", 0.3555, 0.1132, 0.5914], ["C", "2i", 0.409, 0.8349, 0.5164], ["O", "2i", 0.2161, 0.4004, 0.6263], ["Br", "2i", 0.4208, 0.188, 0.1024]], "relaxed_in": "r²SCAN+rVV10", "starting_structure": "a measured one from the Crystallography Open Database"}, "ground_state": {"method": "r²SCAN+rVV10", "program": "dft", "energy_above_hull_meV_per_atom": 217, "band_gap_eV": 2.74, "magnetic_order": "none"}, "notes_on_the_results": {"notes": ["With 2% less and more volume (steps of 0.02 in ln V), and the shape and atoms relaxed, the pressure changes by +0.43 and −0.36 GPa, which is a bulk modulus of 19.6 GPa. Each 1% of volume changes a by 0.39%, b by 0.42% and c by 0.25%, and the angles too.", "The r²SCAN+rVV10 gap changes by −71 meV when squeezed and by +68 meV when stretched, so dE/d ln V is 3.49 eV and dE/dP is −178.0 meV per GPa.", "The least direct gap changes by −61 meV when squeezed and by +58 meV when stretched, so its dE/d ln V is 2.96 eV and its dE/dP is −151.2 meV per GPa."]}, "run_times": {"this_property": ["r²SCAN+rVV10 relaxation in a fixed cell, 11 runs (31 atoms, 144 k-points): from 21 s (1 step) to 65 s (9 steps) on 16 vCPUs (AMD EPYC), summing to 7.9 min.", "r²SCAN+rVV10 single point with band energies, 3 runs (31 atoms, 36 k-points): from 11 s (bands at 39 k-points) to 12 s (bands at 38 k-points) on 16 vCPUs (AMD EPYC), summing to 34 s.", "Together these used 2.3 vCPU-hours."]}}